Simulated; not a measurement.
{"material": "amorphous Al₄₉Y₂₄Hf₁₈Zr₉ oxide", "nominal_atomic_percent": {"Al": 18.6, "Hf": 6.83, "O": 62.05, "Y": 9.11, "Zr": 3.42}, "how_its_cells_were_made": "The learned potential PET-MAD-S 1.6 cooled 6 melts of about 101 atoms (starting temperature 3600 to 4300 K) at 80 to 94 K/ps, with its pressure corrected to DFT's, to 45% of their starting temperature, and then to 300 K in a few ps. VASP, in r²SCAN+rVV10 without spin, then relaxed each glass's atoms and volume at 0 K. Springs kept the hot anions from pairing. So fast a quench leaves more disorder than a real glass has, and the composition may really crystallise or unmix.", "cell": "Number 5 of 6. One cell's values scatter about the glass's.", "atoms_in_the_cell": {"Al": 19, "Hf": 7, "O": 62, "Y": 9, "Zr": 3}, "structure": {"method": "A learned potential's quench, last relaxed in r²SCAN+rVV10 by our DFT code.", "cubic_cell_side_angstrom": 10.722, "positions_angstrom": {"Al": [[4.38, 10.32, 6.39], [0.25, 3.75, 5.42], [2.36, 8.24, 7.85], [6.32, 6.28, 7.31], [3.11, 3.73, 4.08], [4.32, 2.76, 6.51], [3.22, 2.84, 1.36], [8.81, 5.51, 6.9], [0.34, 7.22, 5.81], [7.12, 6.96, 3.34], [6.45, 8.25, 0.37], [0.61, 2.52, 2.35], [6.07, 4.75, 4.98], [4.3, 7.29, 9.66], [1.68, 1.45, 5.92], [4.63, 4.28, 9.12], [1.16, 0.0, 8.95], [6.89, 2.16, 8.57], [1.1, 6.0, 3.39]], "Hf": [[0.38, 9.95, 3.43], [8.4, 8.95, 5.74], [2.2, 2.62, 9.33], [6.92, 9.6, 8.33], [4.25, 5.96, 2.0], [8.85, 4.27, 2.91], [9.38, 1.53, 0.46]], "O": [[0.33, 7.96, 0.29], [5.21, 5.91, 8.77], [9.43, 6.11, 10.59], [10.48, 3.34, 3.74], [7.78, 5.69, 8.29], [8.52, 2.71, 9.63], [3.39, 8.69, 10.63], [7.45, 7.58, 1.71], [9.84, 6.96, 7.05], [7.71, 1.14, 1.37], [2.04, 9.94, 2.24], [7.46, 5.56, 5.8], [5.56, 8.6, 9.5], [6.24, 0.62, 9.23], [9.82, 4.13, 6.78], [4.17, 9.37, 4.95], [1.42, 0.17, 4.78], [2.77, 5.48, 3.76], [10.64, 2.02, 5.97], [10.24, 8.58, 5.03], [9.86, 3.28, 1.28], [6.82, 7.97, 7.07], [10.72, 5.47, 2.13], [1.99, 7.59, 6.23], [5.28, 6.73, 0.47], [3.57, 3.4, 7.98], [1.53, 2.86, 0.68], [2.31, 2.61, 2.96], [7.94, 8.76, 10.12], [6.05, 3.38, 9.6], [8.52, 10.63, 4.7], [7.09, 8.4, 4.27], [8.69, 6.19, 3.36], [9.49, 9.23, 2.28], [3.77, 7.8, 2.74], [0.39, 5.63, 4.97], [4.28, 1.4, 1.3], [5.71, 5.93, 3.57], [8.81, 9.55, 7.64], [8.21, 1.58, 7.43], [2.43, 6.08, 1.12], [10.59, 0.92, 2.16], [10.39, 0.73, 9.59], [3.5, 3.83, 10.44], [3.58, 1.19, 6.18], [7.3, 3.46, 4.12], [5.99, 2.69, 7.03], [2.76, 6.9, 8.88], [5.97, 0.79, 3.62], [5.7, 9.59, 1.36], [0.83, 7.71, 3.02], [6.14, 10.52, 6.6], [7.36, 4.23, 1.58], [1.36, 1.33, 7.76], [2.03, 3.27, 5.49], [5.04, 5.82, 6.12], [4.67, 3.52, 4.92], [2.5, 0.69, 9.88], [3.62, 9.48, 7.73], [0.92, 9.1, 8.45], [0.53, 3.63, 9.05], [4.31, 3.93, 2.29]], "Y": [[4.49, 10.57, 10.34], [6.1, 2.47, 2.2], [3.85, 7.25, 5.01], [0.7, 5.05, 0.08], [7.5, 10.06, 2.7], [7.71, 4.71, 10.22], [7.18, 1.5, 5.46], [9.72, 8.02, 9.08], [4.14, 10.23, 2.99]], "Zr": [[9.61, 7.33, 1.68], [10.01, 2.26, 7.87], [2.09, 8.17, 1.25]]}}, "density": {"method": "The volume that VASP's r²SCAN+rVV10 gave after the learned potential's quench.", "known_error": "It was 4% from the measured density (root mean square) in 45 oxide glasses and dense films.", "g_per_cm3": 5.16}, "thermal_conductivity": {"method": "Calculated by the harmonic theory of Allen and Feldman, in r²SCAN+rVV10 without spin, by our plane-wave PAW DFT code. That relaxed the cell's atoms again at its volume, to 0.003 eV/Å, and found its force constants by perturbation theory, at 500 eV and Γ. They were interpolated to 4×4×4 wavevectors, with the long-ranged forces of the Born charges. A mode's diffusivity sums its couplings to the others by the heat flux, and we gave that sum's delta function a Gaussian's standard deviation of 1.3 meV, which is four spacings of the lower half of the modes. The modes have Bose–Einstein statistics, and the structure is frozen at every temperature. Anharmonicity, the long free paths of sound waves, any electrons' heat and a film's interfaces are left out.", "known_error": "It usually reads low, and it failed its check on films. For about 55 bulk oxide glasses at room temperature, it gave a median 0.8 of the measured value, and 0.65 to 1.1 for eight in ten. About a quarter of those were measured as diffusivities, which we multiplied by our own heat capacities. For 19 oxide and nitride films the median was 0.8 too, but that range was 0.5 to 1.6, and it predicted the changes between one laboratory's films no better than assuming none. In–Zn and In–Ga–Zn oxides read 0.45 to 0.75, and no oxide of Hf or Zr could be checked. Other temperatures are nearly unchecked, and the cold values can be much lower still, as Si₃N₄'s was at 100 K.", "cautions": ["Some of these results are doubtful; see the notes after them."], "at_300_k_w_per_m_k": 0.928, "along_x_y_and_z_at_300_k_w_per_m_k": [0.973, 0.843, 0.968], "by_temperature_w_per_m_k": {"100 K": 0.412, "150 K": 0.6, "200 K": 0.743, "250 K": 0.85, "300 K": 0.928, "400 K": 1.03, "500 K": 1.09, "600 K": 1.12}, "notes_on_the_results": {"cautions": ["In this cell, some interpolated modes away from Γ are imaginary, and are left out."]}}, "dielectric_response": {"method": "Perturbation theory in r²SCAN+rVV10 by our DFT code, on a shifted 2×2×2 mesh, with the ions' part from the harmonic modes at Γ. One soft mode can dominate that part in a cell.", "known_error": "These weren't themselves checked against measurements. In 356 oxide cells both constants were a median 2% above those of a method in VASP, whose static constant erred by about 25% against measured oxides. That one was 1.6 to 1.8 times too high for five of nine films with much La or Zr, and only 0.4 to 0.6 of the four highest measured constants, those of Nb₂O₅, SrTa₂O₆, LaLuO₃ and a bismuth borate.", "electronic_dielectric_constant": 3.48, "static_dielectric_constant": 16.0, "mean_born_charges_e": {"Al": 2.84, "Hf": 4.5, "O": -2.15, "Y": 3.77, "Zr": 4.59}}, "run_times": ["r²SCAN+rVV10 relaxation, perturbation theory with a field and Allen–Feldman sums in our DFT code (100 atoms): 461 s on 16 vCPUs (AMD EPYC)."]}